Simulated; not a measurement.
{"formula": "Mg2Pd3Zn3", "space_group": "Pmmm", "property": "orbital make-up of the electronic states", "method": {"name": "r²SCAN, with Löwdin's projections of the states", "program": "our DFT code", "known_error": "In our tests on 61 crystals, our DFT code and VASP agreed within 0.05 eV on a centre and 1 point on a share nine times in ten, but another choice of orbitals often changes a share by 10 to 60% of itself, and typically moves a centre by 0.1 eV, or by 0.3 for an early metal's d and 0.7 for a metal's p."}, "notes": ["Our DFT code projects the states on free atoms' orbitals, made orthogonal by Löwdin's method, and our own script averages over energy, so counts and shares are approximate.", "A shell's centre is the mean energy of the middle 80% of its filled states, over all its element's atoms, and its marks are the means around their 10% and 90% points. Its count includes its share of the bonds, so a formally empty shell has one too.", "In our tests against measurement (in arXiv:1505.05245 and arXiv:2007.11150), r²SCAN put the d states of Zn and Cd 1.6 to 3.2 eV too high.", "Energies are from the Fermi level, and states are counted down to −12 eV, or −17 for Zn 3d. A shell may have gaps between its marks, so its centre is a mean and needn't be a level. Weight in a distant band can pull a mark far out, and the centre too.", "Densities of states are of both spins, and are converged to about 5%, except beside narrow peaks and in dips. Those at the Fermi level are averaged over about 0.1 eV, so beside a steep edge they take in its tail."], "caution": "Some of these results are doubtful; see the notes after them.", "structure": {"cell": {"a": 4.123, "b": 4.184, "c": 6.903}, "sites": [["Mg", "2q", 0, 0, 0.243], ["Pd", "1b", 0.5, 0, 0], ["Pd", "1d", 0.5, 0, 0.5], ["Pd", "1e", 0, 0.5, 0], ["Zn", "1g", 0, 0.5, 0.5], ["Zn", "2t", 0.5, 0.5, 0.2444]], "relaxed_in": "r²SCAN", "starting_structure": "a calculated one from the Alexandria database"}, "values": {"filled_shells": {"Pd 4d": {"electrons_per_atom": 9.6, "centre_eV": -3.32, "lower_mark_eV": -4.8, "upper_mark_eV": -2.1}, "Zn 3d": {"electrons_per_atom": 10.0, "centre_eV": -7.58, "lower_mark_eV": -8.0, "upper_mark_eV": -7.2}}, "states_at_the_fermi_level_per_eV_per_atom": 0.32, "mean_states_per_eV_per_atom_in_ranges_from_the_fermi_level": {"−1.5 to 0 eV": 0.31, "−0.3 to 0 eV": 0.33, "0 to 0.3 eV": 0.32, "0 to 1.5 eV": 0.27}, "shares_at_the_fermi_level_percent": {"Pd 4d": 22, "Zn 3d": 1, "the rest": 77}, "states_at_the_fermi_level_per_eV_per_atom_of_its_element": {"Pd 4d": 0.19, "Zn 3d": 0.007}}, "ground_state": {"method": "r²SCAN", "program": "our DFT code", "energy_above_hull_meV_per_atom": 55, "magnetic_order": "none"}, "notes_on_the_results": {"notes": ["Within 1.5 eV of the Fermi level the density of states, per eV and atom and averaged over about 0.1 eV, is highest (0.43) at the lower end of that range. Within 1.5 eV of the Fermi level it is lowest (0.23) at the upper end of that range.", "The rest of the states lies in shells that aren't named, such as most elements' outer s, or in no orbital, as between the atoms. At the Fermi level it is so large that the named shells are a poor description. Most metals' empty p shells aren't projected on, so their neighbours' counts and shares take in part of that weight."]}, "run_times": {"this_property": ["Our DFT code, r²SCAN single point with density of states (8 atoms, 405 k-points, 2,560-point k-mesh for the density of states): 25 s on 16 vCPUs (Intel Xeon)."]}}